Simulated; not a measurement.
{"formula": "LaYCo4P4", "space_group": "P4/mmm", "property": "relaxed structure and formation energy", "method": {"name": "r²SCAN", "program": "dft", "known_error": "On magnetic metals in our tests, it missed measured formation enthalpies by 0.08 eV per atom and volumes by 2% on average. Its competing phases and elements may have used one too. Put on one zero, their energies agreed within 0.13 meV per atom in nine of ten, but about one magnetic run in fifty ended in another state."}, "notes": ["A learned potential took the relaxation's first steps, and DFT finished it. No distortion of lower symmetry was looked for, except any that an order of spins or orbitals brings, so the crystal may be unstable against one.", "The hull is built from a list of measured and predicted phases of these elements, in the same method. Most of those were relaxed by a learned potential and then loosely by DFT, which in a few left the potential's cell as it was.", "In our tests the cohesive energies of 22 transition metals missed by 0.4 eV per atom on average, and a compound carries its elements' errors in proportion.", "The states at the Fermi level are averaged over about 0.1 eV.", "A label such as P1 counts that element's sites, in the structure's order.", "Our list of phases has no other structure of this formula, so none was compared.", "r²SCAN puts the magnetic metals Cr, Fe and Co too low in energy beside many of their compounds, so one that has been made can seem unstable, most of all where that element is among its competing phases. In our tests, the formation energies of CoSb, Co₂P, Zr₂Co, HfCo₂, FeGe, FeSi and Cr₃Si lay about 0.1 to 0.2 eV per atom above measured ones, but those of Pt's alloys with Cr or Fe (CrPt₃, FePt, FePt₃ and Fe₃Pt) lay about as far below.", "r²SCAN can give a metal moments that are too large, or that the real one lacks, and can choose the wrong order."], "caution": "Some of these results are doubtful; see the notes after them.", "structure": {"cell": {"a": 3.838, "c": 10.072}, "sites": [["La", "1a", 0, 0, 0], ["Y", "1d", 0.5, 0.5, 0.5], ["Co", "4i", 0, 0.5, 0.2694], ["P", "2g", 0, 0, 0.3788], ["P", "2h", 0.5, 0.5, 0.159]], "relaxed_in": "r²SCAN", "before_relaxation": {"source": "a guess, made by putting other elements into another crystal's structure, and relaxing or resizing it with learned potentials", "space_group": "P4/mmm", "cell": {"a": 3.82, "c": 10.18}, "sites": [["La", "1a", 0, 0, 0], ["Y", "1d", 0.5, 0.5, 0.5], ["Co", "4i", 0, 0.5, 0.2707], ["P", "2g", 0, 0, 0.3805], ["P", "2h", 0.5, 0.5, 0.16]]}}, "values": {"formation_energy_eV_per_atom": -1.022, "energy_above_hull_meV_per_atom": 0, "cohesive_energy_eV_per_atom": 5.07, "band_gap_eV": 0.0, "states_at_fermi_level_per_eV_per_atom": 0.44, "unenhanced_sommerfeld_coefficient_mJ_per_K2_per_mol_of_atoms": 1.05, "density_g_per_cm3": 6.58, "volume_Å3_per_atom": 14.83, "magnetic_order": "ferromagnetic", "kind_of_order_is_decided_in_this_method": false, "net_moment_μB_per_formula_unit": 3.24, "dimensions_of_bonding": 3, "is_polar": false, "nearest_neighbours_Å": {"Co–P": 2.21, "Y–P": 2.98, "La–P": 3.15}, "neighbours": {"La": "8 P at 3.15 Å, 8 Co at 3.32 Å and 4 La at 3.84 Å [LaP₈ cube; 2 more P at 3.82 Å]", "Y": "8 P at 2.98 Å and 8 Co at 3.01 Å [2 more P at 3.43 Å]", "Co": "4 P (2 at 2.21 and 2 at 2.22 Å), 4 Co at 2.71 Å, 2 Y at 3.01 Å and 2 La at 3.32 Å [CoP₄ tetrahedron, angles 104 to 120°]", "P1": "4 Co at 2.21 Å, 1 P at 2.44 Å and 4 Y at 2.98 Å", "P2": "4 Co at 2.22 Å and 4 La at 3.15 Å"}, "shortest_distances_of_other_pairs_Å": {"Y–Y": 3.84}, "lowest_mixture_of_other_formulas": [{"formula": "LaY3Co8P8", "space_group": "P4/mmm", "share_of_atoms": 0.5, "formation_energy_eV_per_atom": -1.027, "structure_is_by_analogy": true}, {"formula": "La3YCo8P8", "space_group": "P4/mmm", "share_of_atoms": 0.5, "formation_energy_eV_per_atom": -1.015, "structure_is_by_analogy": true}], "energy_above_that_mixture_meV_per_atom": -1}, "notes_on_the_results": {"notes": ["Through its 8 P, La shares faces with 4 La, edges with 4 La and 8 Co, and corners with 16 Co. Through its 8 P, Y shares faces with 4 Y, edges with 4 Y and 8 Co, and corners with 16 Co. Through its 4 P, Co shares edges with 2 La, 2 Y and 4 Co, and corners with 4 La, 4 Y and 4 Co (Co–P–Co 120°).", "The formation energy is relative to double hcp La, hcp Y (ferromagnetic in r²SCAN, unlike the real metal; the moments lower that metal by about 40 meV per Y atom), ferromagnetic fcc Co (lower in r²SCAN than its usual form) and black P (measured enthalpies usually start from red P or else from white P, which lies higher).", "The relaxed crystal is itself among the listed phases, one built by analogy with a form of LaPrCo₄P₄.", "The magnetic order is undecided, since the lowest states are too close to rank with confidence."]}, "run_times": {"relaxation_and_ground_state": ["The learned potential PET-OMat, first guess at the structure, which DFT may not use (10 atoms): 9 s on 4 vCPUs (AMD EPYC).", "r²SCAN single point, 7 runs (10 atoms): from 11 s (72 k-points, spin-polarised) to 38 s (588 k-points, spin-polarised) on 4 vCPUs (AMD EPYC), summing to 2.3 min.", "r²SCAN single point, 9 runs (spin-polarised): from 12 s (10 atoms, 648 k-points) to 44 s (40 atoms, 72 k-points, light settings) on 16 vCPUs (AMD EPYC), summing to 3.1 min.", "r²SCAN relaxation, 3 runs (10 atoms, spin-polarised): from 15 s (256 k-points, 5 steps) to 23 s (588 k-points, 4 steps) on 16 vCPUs (AMD EPYC), summing to 60 s.", "r²SCAN relaxation (10 atoms, 256 k-points, 6 steps): 21 s on 4 vCPUs (AMD EPYC).", "r²SCAN single point, 3 runs (10 atoms, 300 k-points, spin-polarised, light settings): 49 to 84 s each on 4 vCPUs (AMD EPYC), summing to 3.4 min.", "r²SCAN single point, 2 runs (20 atoms, 144 k-points, spin-polarised, light settings): 20 to 25 s each on 16 vCPUs (AMD EPYC).", "r²SCAN relaxation, 2 runs (10 atoms, 256 k-points, spin-polarised): 3.2 min (8 steps) and 4.4 min (9 steps) on 16 vCPUs (AMD EPYC).", "r²SCAN single point with band energies (10 atoms, 648 k-points, bands at 156 k-points, spin-polarised): 22 s on 16 vCPUs (AMD EPYC).", "Together these used 3.8 vCPU-hours."]}}